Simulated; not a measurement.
{"material": "amorphous Si₆₄Al₃₆ oxynitride with 52% N", "family": "silicate glasses and oxynitrides", "design": {"base": "Si", "second": "Al", "second_percent": 36, "third": null, "third_percent": 0, "fourth": null, "fourth_percent": 0, "nitrogen": 52}, "nominal_atomic_percent": {"Al": 14.73, "N": 30.73, "O": 28.36, "Si": 26.18}, "method": "One cell of this glass, which learned potentials quenched from the melt and DFT then relaxed. One cell's values scatter about the glass's. Springs kept the hot anions from pairing. So fast a quench leaves more disorder than a real glass has, and the composition may really crystallise or unmix. VASP then calculated the cells in r²SCAN+rVV10 at one k-point, without spin. A cell counts as relaxed if no force is over 0.15 eV/Å. A learned potential proposes how the ions follow a strain or a field, and directions in which it slides are pinned. That can leave one cell's modulus a fifth too high. The moduli are Voigt's averages, an upper bound. Neighbours are counted within 1.32 times the cation's usual distance to its three nearest anions, and their means are over the cations. The mean bond length averages each kind of bond's median. The formation energy is from the elements' crystals and molecules, whose runs had their own cutoff and k-meshes, with no correction. The electrons' responses are plain r²SCAN's. The spectrum is of independent electrons on a finer mesh, with the empty bands raised by HSE06's shift. Tauc's line is fitted where α is 30,000 to 200,000 per cm, and no gap is given where it ends well below the cells' lowest transitions. The index is at 633 nm, from ε∞ in a finite field, with that spectrum's dispersion.", "check_against_measurements": {"summary": "Against measurements on dense films and bulk glasses of oxides and oxynitrides, this method's mean error, and its root-mean-square error in a change, were: density 1% low and 5% (45 cases); Young's modulus 18% low and 21% (29 cases); index 1% high and 3% (34 cases); dielectric constant κ 3% low and 37% (76 cases); Tauc gap 13% low and 23% (31 cases, and 1 with no value). Over amorphous materials of all sorts, they were 1% high and 2% for 50 bond lengths, and 1% high and 13% for 53 coordination numbers. No formation energy or thermal conductivity was compared.", "properties": {"density": {"bar": "met", "least_change_taken_as_resolved": "12%"}, "Young's modulus": {"bar": "missed, with an error in a change of 21% (23% among films), against a bar of 11% and 64% for predicting no change", "least_change_taken_as_resolved": "26%"}, "refractive index": {"bar": "missed, with an error in a change of 4.1% among films, against a bar of 3.5% and 19% for predicting no change", "least_change_taken_as_resolved": "7%"}, "dielectric constant κ": {"bar": "missed, with an error in a change of 37% (45% among films), against a bar of 15% and 90% for predicting no change", "least_change_taken_as_resolved": "45%"}, "Tauc gap": {"bar": "missed, with an error in a change of 23%, against a bar of 9% and 39% for predicting no change", "least_change_taken_as_resolved": "26%"}, "mean bond length": {"bar": "missed, with an error in a change of 2.7% among films, against a bar of 2% and 22% for predicting no change", "least_change_taken_as_resolved": "4%"}, "mean coordination number": {"bar": "missed, with an error in a change of 13% (15% among films), against a bar of 10% and 69% for predicting no change", "least_change_taken_as_resolved": "17%"}}}, "atoms_in_the_cell": {"Al": 15, "N": 31, "O": 30, "Si": 27}, "density_g_per_cm3": 2.987, "youngs_modulus_gpa": 186.436, "mean_coordination": 4.19, "mean_bond_length_angstrom": 1.762, "formation_energy_ev_per_atom": -1.989, "bulk_modulus_gpa": 119.32, "shear_modulus_gpa": 75.201, "failures": [], "structure_from_the_learned_potential": {"cubic_cell_side_angstrom": 10.507, "positions_angstrom": {"Al": [[2.141, 1.092, 5.821], [10.224, 5.627, 3.306], [5.733, 1.897, 2.514], [8.015, 3.717, 0.776], [9.137, 1.539, 1.979], [7.174, 2.436, 6.031], [1.938, 4.494, 5.75], [2.687, 8.642, 9.168], [7.255, 5.891, 1.881], [1.272, 3.059, 3.618], [7.907, 10.093, 9.569], [3.911, 6.432, 8.381], [6.287, 8.777, 1.378], [7.543, 10.362, 3.983], [5.37, 7.164, 4.597]], "N": [[3.738, 5.889, 2.162], [5.881, 0.487, 3.7], [5.42, 2.527, 6.605], [1.393, 9.818, 8.46], [0.448, 0.263, 5.839], [9.337, 0.114, 3.268], [4.415, 8.608, 4.202], [5.9, 7.382, 6.358], [0.523, 5.103, 6.924], [0.221, 7.887, 6.755], [6.153, 4.687, 0.836], [5.177, 10.288, 6.409], [6.737, 6.583, 3.547], [2.359, 7.83, 0.333], [0.696, 5.882, 1.725], [3.054, 0.13, 4.578], [4.523, 1.358, 1.12], [4.272, 8.238, 8.303], [1.444, 4.944, 3.957], [7.717, 8.897, 2.577], [8.125, 0.772, 5.613], [6.985, 6.198, 8.839], [2.985, 1.323, 7.478], [1.887, 1.811, 10.211], [9.526, 7.116, 4.08], [4.751, 4.756, 8.444], [9.933, 2.408, 3.783], [1.983, 7.713, 3.171], [8.579, 3.285, 7.011], [8.756, 5.746, 0.501], [8.159, 8.69, 5.395]], "O": [[7.251, 3.043, 4.404], [1.804, 2.759, 5.289], [8.488, 8.455, 9.857], [6.357, 4.878, 6.348], [10.215, 2.228, 8.852], [7.895, 1.076, 8.62], [10.424, 8.634, 1.466], [9.289, 9.807, 7.664], [2.213, 9.889, 2.212], [7.484, 2.261, 1.84], [4.97, 3.448, 2.911], [4.503, 6.383, 10.184], [8.57, 6.227, 6.642], [5.282, 1.135, 8.88], [9.863, 2.728, 0.904], [10.427, 6.621, 9.286], [9.375, 4.649, 4.89], [6.814, 7.231, 0.733], [3.629, 4.796, 6.14], [8.868, 0.126, 0.752], [6.949, 9.333, 7.856], [4.637, 8.434, 1.507], [3.433, 10.28, 9.811], [3.537, 3.744, 0.651], [8.609, 4.559, 2.621], [6.28, 10.022, 0.071], [7.892, 3.452, 9.595], [2.071, 2.352, 2.302], [2.226, 6.805, 8.237], [0.685, 4.368, 10.043]], "Si": [[4.899, 0.439, 10.289], [8.631, 2.503, 8.544], [2.873, 9.184, 3.606], [3.809, 7.18, 0.962], [4.584, 4.417, 1.7], [0.47, 2.779, 10.163], [4.953, 4.136, 6.878], [8.647, 3.548, 3.924], [0.694, 6.559, 7.838], [10.486, 5.699, 0.197], [9.776, 0.89, 4.784], [8.001, 9.9, 6.686], [2.106, 6.031, 2.763], [4.721, 10.247, 4.732], [4.69, 1.201, 7.355], [1.53, 8.493, 1.671], [2.296, 0.707, 8.918], [5.747, 5.284, 9.716], [6.882, 6.219, 7.108], [9.437, 7.521, 5.723], [9.206, 9.536, 1.937], [9.447, 4.63, 6.534], [7.972, 6.964, 10.046], [0.33, 9.623, 7.174], [7.951, 7.71, 3.824], [3.017, 2.221, 0.999], [5.417, 8.795, 7.269]]}}, "structure_relaxed_by_dft": {"cubic_cell_side_angstrom": 10.491, "positions_angstrom": {"Al": [[2.137, 1.092, 5.811], [10.195, 5.621, 3.311], [5.736, 1.894, 2.52], [8.031, 3.713, 0.786], [9.129, 1.535, 1.978], [7.158, 2.446, 6.016], [1.932, 4.492, 5.749], [2.678, 8.622, 9.16], [7.237, 5.87, 1.878], [1.26, 3.066, 3.619], [7.897, 10.067, 9.53], [3.907, 6.42, 8.368], [6.28, 8.755, 1.349], [7.543, 10.325, 3.988], [5.359, 7.142, 4.588]], "N": [[3.736, 5.881, 2.171], [5.887, 0.485, 3.705], [5.402, 2.521, 6.575], [1.387, 9.8, 8.458], [0.448, 0.268, 5.837], [9.339, 0.105, 3.262], [4.413, 8.595, 4.199], [5.888, 7.367, 6.35], [0.523, 5.098, 6.911], [0.225, 7.879, 6.735], [6.138, 4.664, 0.839], [5.197, 10.271, 6.41], [6.731, 6.559, 3.544], [2.347, 7.808, 0.336], [0.689, 5.859, 1.731], [3.052, 0.128, 4.575], [4.518, 1.352, 1.13], [4.275, 8.221, 8.32], [1.438, 4.947, 3.965], [7.693, 8.886, 2.558], [8.121, 0.79, 5.603], [6.983, 6.173, 8.823], [2.983, 1.311, 7.463], [1.888, 1.804, 10.201], [9.508, 7.128, 4.065], [4.743, 4.746, 8.426], [9.915, 2.408, 3.775], [1.985, 7.712, 3.163], [8.564, 3.291, 7.001], [8.745, 5.715, 0.49], [8.122, 8.704, 5.378]], "O": [[7.23, 3.064, 4.399], [1.781, 2.759, 5.292], [8.487, 8.439, 9.857], [6.353, 4.862, 6.331], [10.2, 2.206, 8.84], [7.875, 1.056, 8.534], [10.404, 8.623, 1.462], [9.272, 9.776, 7.65], [2.201, 9.891, 2.203], [7.479, 2.265, 1.853], [4.952, 3.435, 2.92], [4.487, 6.356, 10.17], [8.559, 6.23, 6.632], [5.271, 1.161, 8.876], [9.852, 2.733, 0.907], [10.402, 6.607, 9.267], [9.356, 4.655, 4.875], [6.805, 7.206, 0.722], [3.622, 4.801, 6.116], [8.856, 0.139, 0.737], [6.94, 9.296, 7.874], [4.631, 8.424, 1.492], [3.436, 10.264, 9.793], [3.527, 3.739, 0.654], [8.593, 4.558, 2.608], [6.279, 10.015, 0.063], [7.879, 3.404, 9.597], [2.065, 2.361, 2.309], [2.222, 6.809, 8.222], [0.695, 4.361, 10.014]], "Si": [[4.896, 0.446, 10.277], [8.617, 2.49, 8.516], [2.878, 9.179, 3.595], [3.801, 7.164, 0.959], [4.577, 4.407, 1.704], [0.476, 2.771, 10.149], [4.942, 4.13, 6.856], [8.63, 3.542, 3.909], [0.69, 6.555, 7.819], [10.474, 5.683, 0.201], [9.76, 0.891, 4.778], [7.964, 9.922, 6.694], [2.096, 6.023, 2.765], [4.724, 10.232, 4.728], [4.687, 1.202, 7.345], [1.524, 8.489, 1.663], [2.294, 0.705, 8.905], [5.738, 5.267, 9.708], [6.866, 6.204, 7.099], [9.415, 7.537, 5.706], [9.181, 9.523, 1.923], [9.43, 4.635, 6.52], [7.974, 6.941, 10.022], [0.331, 9.61, 7.163], [7.928, 7.706, 3.817], [3.014, 2.211, 1.01], [5.409, 8.767, 7.272]]}}, "run_times": ["melt and quench on the learned potential PET-MAD-S 1.6 (with VASP's single points, to correct its pressure), 6 runs (98 to 103 atoms): 5,689 to 6,276 s each on 4 vCPUs (AMD EPYC).", "r²SCAN+rVV10 relaxation in VASP, 6 runs (98 to 103 atoms): 192 to 461 s each on 16 vCPUs (AMD EPYC, Intel Xeon).", "r²SCAN response to a field in VASP, 4 runs (98 to 100 atoms): 426 to 1,004 s each on 16 vCPUs (AMD EPYC, Intel Xeon).", "r²SCAN+rVV10 force constants in VASP, 4 runs (98 to 100 atoms): 386 to 587 s each on 16 vCPUs (AMD EPYC).", "r²SCAN+rVV10 elastic constants in VASP, 6 runs (98 to 103 atoms): 488 to 896 s each on 16 vCPUs (AMD EPYC, Intel Xeon).", "HSE06 levels in VASP, 4 runs (98 to 100 atoms): 86 to 127 s each on 16 vCPUs (AMD EPYC, Intel Xeon).", "r²SCAN optical spectrum in VASP, 4 runs (98 to 100 atoms): 301 to 532 s each on 16 vCPUs (AMD EPYC, Intel Xeon)."]}